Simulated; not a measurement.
{"formula": "Co2NiZnN", "space_group": "P4/mmm", "property": "relaxed structure and formation energy", "method": {"name": "r²SCAN", "program": "dft", "known_error": "On magnetic metals in our tests, it missed measured formation enthalpies by 0.08 eV per atom and volumes by 2% on average. Its competing phases and elements may have used any of our builds. Put on one zero, their energies agreed within 0.13 meV per atom in nine of ten, but about one magnetic run in fifty ended in another state."}, "notes": ["A learned potential took the relaxation's first steps, and DFT finished it. No distortion of lower symmetry was looked for, except any that an order of spins or orbitals brings, so the crystal may be unstable against one.", "The hull is built from a list of measured and predicted phases of these elements, in the same method. Most of those were relaxed by a learned potential and then loosely by DFT, which in a few left the potential's cell as it was.", "In our tests the cohesive energies of 22 transition metals missed by 0.4 eV per atom on average, and a compound carries its elements' errors in proportion.", "The states at the Fermi level are averaged over about 0.1 eV.", "Our list of phases has no other structure of this formula, so none was compared.", "r²SCAN can give a metal moments that are too large, or that the real one lacks, and can choose the wrong order.", "r²SCAN puts the magnetic metals Cr, Fe and Co too low in energy beside many of their compounds, so this crystal's energy above the hull may be too high."], "structure": {"cell": {"a": 3.729, "c": 3.741}, "sites": [["Co", "2e", 0, 0.5, 0.5], ["Ni", "1a", 0, 0, 0], ["Zn", "1c", 0.5, 0.5, 0], ["N", "1b", 0, 0, 0.5]], "relaxed_in": "r²SCAN", "before_relaxation": {"source": "a calculated one from the Alexandria database", "space_group": "P4/mmm", "cell": {"a": 3.728, "c": 3.796}, "sites": [["Co", "2e", 0, 0.5, 0.5], ["Ni", "1a", 0, 0, 0], ["Zn", "1c", 0.5, 0.5, 0], ["N", "1b", 0, 0, 0.5]]}}, "values": {"formation_energy_eV_per_atom": -0.089, "energy_above_hull_meV_per_atom": 16, "cohesive_energy_eV_per_atom": 4.16, "band_gap_eV": 0.0, "states_at_fermi_level_per_eV_per_atom": 0.4, "unenhanced_sommerfeld_coefficient_mJ_per_K2_per_mol_of_atoms": 0.94, "density_g_per_cm3": 8.17, "volume_Å3_per_atom": 10.4, "magnetic_order": "ferromagnetic", "kind_of_order_is_decided_in_this_method": true, "net_moment_μB_per_formula_unit": 3.07, "dimensions_of_bonding": 3, "is_polar": false, "nearest_neighbours_Å": {"Co–N": 1.86, "Ni–N": 1.87, "Ni–Zn": 2.64}, "neighbours": {"Co": "2 N at 1.86 Å (180° apart), 4 Co at 2.64 Å, 4 Ni at 2.64 Å and 4 Zn at 2.64 Å", "Ni": "2 N at 1.87 Å (180° apart), 4 Zn at 2.64 Å and 8 Co at 2.64 Å", "Zn": "4 Ni at 2.64 Å and 8 Co at 2.64 Å [cuboctahedron]", "N": "4 Co at 1.86 Å and 2 Ni at 1.87 Å [NCo₄Ni₂ octahedron]"}, "shortest_distances_of_other_pairs_Å": {"Ni–Ni": 3.73, "Zn–Zn": 3.73}, "lowest_mixture_of_other_formulas": [{"formula": "NiZn", "space_group": "P4/mmm", "share_of_atoms": 0.4, "formation_energy_eV_per_atom": -0.254, "structure_is_from": "the Materials Project"}, {"formula": "Co", "share_of_atoms": 0.4}, {"formula": "N2", "space_group": "Pa-3", "share_of_atoms": 0.2, "formation_energy_eV_per_atom": -0.016, "structure_is_from": "the Materials Project"}], "energy_above_that_mixture_meV_per_atom": 16}, "notes_on_the_results": {"notes": ["The formation energy is relative to ferromagnetic fcc Co (lower in r²SCAN than its usual form), ferromagnetic fcc Ni, hcp Zn and N₂ molecules."]}, "run_times": {"relaxation_and_ground_state": ["The learned potential PET-OMat, first guess at the structure, which DFT may not use (5 atoms): 10 s on 4 vCPUs (AMD EPYC).", "r²SCAN single point, 12 runs: from 7 s (5 atoms, 180 k-points, spin-polarised) to 33 s (10 atoms, 432 k-points, spin-polarised, light settings) on 4 vCPUs (AMD EPYC), summing to 3.4 min.", "r²SCAN single point, 3 runs (20 atoms, spin-polarised, light settings): from 13 s (216 k-points) to 16 s (256 k-points) on 16 vCPUs (AMD EPYC), summing to 45 s.", "r²SCAN relaxation (5 atoms, 686 k-points, spin-polarised, 6 steps): 16 s on 4 vCPUs (AMD EPYC).", "r²SCAN relaxation (5 atoms, 686 k-points, spin-polarised, 6 steps): 8 s on 16 vCPUs (AMD EPYC).", "r²SCAN relaxation (10 atoms, 384 k-points, spin-polarised, 5 steps): 42 s on 16 vCPUs (AMD EPYC).", "r²SCAN single point with band energies (5 atoms, 1,694 k-points, bands at 356 k-points, spin-polarised): 9 s on 16 vCPUs (AMD EPYC).", "Together these used 43 vCPU-minutes."]}}